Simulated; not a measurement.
{"formula": "La2CuO4", "space_group": "Cmce", "property": "Bader charges", "method": {"name": "r²SCAN+U (U = 3 eV on Cu), with Bader's analysis of the density", "program": "our DFT code", "known_error": "In our tests on over 100 crystals, our DFT code's and VASP's mean charges of an element differed by 0.01 e in the median, and by about 0.3 e at most, in perchlorates, where our DFT code's match a calculation with all the electrons."}, "notes": ["Sites are numbered by element in the order of the structure's list, and are given only where an element's atoms differ by 0.05 e or more.", "A Bader charge is not an oxidation state: in a salt it's usually smaller, and in an alloy it also counts how the atoms share the space.", "Our own script averages the atoms' charges, and gives any maximum of the density on a bond between two like atoms of a non-metal or metalloid to those atoms.", "The remaining notes are on the crystal's structure and ground state.", "A real form can lie above another if it is made at high pressure or temperature. DFT can also misrank two forms, as r²SCAN puts rutile above anatase, and hcp Co above bcc.", "In our tests on ten oxides and oxychlorides of divalent Cu, the gap in r²SCAN with a U missed measured ones by 0.4 eV on average, and was from 1.0 too narrow to 0.4 too wide.", "r²SCAN+U can choose the wrong magnetic order, or give one to a crystal that really has none."], "caution": "The crystal's structure or ground state is in some doubt; see the notes after the results.", "values": {"mean_charges_e": {"La": 2.11, "Cu": 1.15, "O": -1.34}, "charges_of_unlike_sites_e": {"O1": -1.29, "O2": -1.38}, "mean_basin_volumes_Å3": {"La": 18.1, "Cu": 8.4, "O": 12.8}}, "structure": {"cell": {"a": 5.342, "b": 13.097, "c": 5.477}, "sites": [["La", "8f", 0, 0.1389, 0.4884], ["Cu", "4a", 0, 0, 0], ["O", "8e", 0.25, 0.4893, 0.25], ["O", "8f", 0, 0.1854, 0.0543]], "relaxed_in": "r²SCAN+U (U = 3 eV on Cu)", "starting_structure": "a calculated one from the Materials Project"}, "ground_state": {"method": "r²SCAN+U", "program": "our DFT code", "energy_above_hull_meV_per_atom": 22, "magnetic_order": "antiferromagnetic"}, "notes_on_the_results": {"notes": ["The remaining notes are on the crystal's structure and ground state.", "The crystal's relaxation began in space group Cmc2_1 with 42 atoms in the primitive cell, and ended within 0.03 Å of the higher symmetry of space group Cmce.", "The crystal lies 22 meV per atom above another structure of this formula, one from the Materials Project in space group I4/mmm."]}, "run_times": {"this_property": ["Our DFT code, r²SCAN+U single point with Bader charges (42 atoms, 100 k-points, spin-polarised): 2.6 min on 16 vCPUs (AMD EPYC)."]}}